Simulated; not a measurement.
{"formula": "Y3In2Ga2", "space_group": "C2/m", "property": "relaxed structure and formation energy", "method": {"name": "r²SCAN", "program": "dft", "known_error": "On alloys and other crystals with few anions or none in our tests, it missed measured formation enthalpies by 0.05 eV per atom and volumes by 1.5% on average. Its competing phases and elements may have used any of our builds. Put on one zero, their energies agreed within 0.13 meV per atom in nine of ten, but about one magnetic run in fifty ended in another state."}, "notes": ["The hull is built from a list of measured and predicted phases of these elements, in the same method. Most of those were relaxed by a learned potential and then loosely by DFT, which in a few left the potential's cell as it was.", "In our tests the cohesive energies of 22 transition metals missed by 0.4 eV per atom on average, and a compound carries its elements' errors in proportion.", "The states at the Fermi level are averaged over about 0.1 eV.", "A label such as Y1 counts that element's sites, in the structure's order.", "The formation energy is relative to hcp Y (ferromagnetic in r²SCAN, unlike the real metal; the moments lower that metal by about 40 meV per Y atom), tetragonal In and α-Ga.", "Our list of phases has no other structure of this formula, so none was compared."], "caution": "Some of these results are doubtful; see the notes after them.", "structure": {"cell": {"a": 11.498, "b": 4.063, "c": 8.164, "beta": 113.66}, "sites": [["Y", "2a", 0, 0, 0], ["Y", "4i", 0.1899, 0, 0.6542], ["In", "4i", 0.4605, 0, 0.6591], ["Ga", "4i", 0.3132, 0, 0.0586]], "relaxed_in": "r²SCAN", "before_relaxation": {"source": "a calculated one from the Alexandria database", "space_group": "C2/m", "cell": {"a": 11.552, "b": 4.076, "c": 8.171, "beta": 113.15}, "sites": [["Y", "2a", 0, 0, 0], ["Y", "4i", 0.1897, 0, 0.6545], ["In", "4i", 0.4588, 0, 0.6585], ["Ga", "4i", 0.3156, 0, 0.0568]]}}, "values": {"formation_energy_eV_per_atom": -0.662, "energy_above_hull_meV_per_atom": 52, "cohesive_energy_eV_per_atom": 3.92, "band_gap_eV": 0.0, "states_at_fermi_level_per_eV_per_atom": 0.63, "unenhanced_sommerfeld_coefficient_mJ_per_K2_per_mol_of_atoms": 1.49, "density_g_per_cm3": 6.04, "volume_Å3_per_atom": 24.96, "magnetic_order": "ferromagnetic", "kind_of_order_is_decided_in_this_method": false, "net_moment_μB_per_formula_unit": 0.48, "dimensions_of_bonding": 3, "is_polar": false, "nearest_neighbours_Å": {"Ga–Ga": 2.46, "In–Ga": 2.7, "Y–Ga": 3.03}, "neighbours": {"Y1": "6 Ga (4 at 3.13 and 2 at 3.44 Å) and 4 In at 3.33 Å", "Y2": "3 Ga (1 at 3.03 and 2 at 3.11 Å) and 5 In (1 at 3.10, 2 at 3.18 and 2 at 3.34 Å)", "In": "1 Ga at 2.70 Å, 1 In at 3.08 Å and 7 Y at 3.10 to 3.34 Å", "Ga": "2 Ga at 2.46 Å, 1 In at 2.70 Å and 6 Y at 3.03 to 3.44 Å"}, "shortest_distances_of_other_pairs_Å": {"Y–Y": 3.9}, "lowest_mixture_of_other_formulas": [{"formula": "Y2InGa2", "space_group": "P4/mbm", "share_of_atoms": 0.714, "formation_energy_eV_per_atom": -0.751, "structure_is_from": "OQMD"}, {"formula": "YIn", "space_group": "Cmcm", "share_of_atoms": 0.286, "formation_energy_eV_per_atom": -0.621, "structure_is_by_analogy": true}], "energy_above_that_mixture_meV_per_atom": 52}, "notes_on_the_results": {"notes": ["DFT reaches this structure both by itself and after a learned potential has taken the relaxation's first steps. No distortion of lower symmetry was looked for, except any that an order of spins or orbitals brings, so the crystal may be unstable against one.", "The YIn in the mixture lies 17 meV per atom below a measured form, which is in space group Pm-3m (COD 1539397).", "The magnetic order is undecided, since the lowest states are too close to rank with confidence. DFT often gives a metal weak moments that the real one lacks, so this one's may not be real."]}, "run_times": {"relaxation_and_ground_state": ["The learned potential PET-MAD, first guess at the structure, which DFT may not use (7 atoms): 16 s on 4 vCPUs (AMD EPYC).", "r²SCAN single point, 10 runs (7 atoms): from 9 s (240 k-points, light settings) to 25 s (60 k-points, spin-polarised) on 4 vCPUs (AMD EPYC), summing to 2.6 min.", "r²SCAN single point, 7 runs: from 10 s (7 atoms, 525 k-points) to 94 s (14 atoms, 120 k-points, spin-polarised, light settings) on 16 vCPUs (AMD EPYC), summing to 4.6 min.", "r²SCAN relaxation (7 atoms, 240 k-points, 7 steps): 10 s on 16 vCPUs (AMD EPYC).", "r²SCAN relaxation (7 atoms, 108 k-points, 4 steps): 15 s on 4 vCPUs (AMD EPYC).", "r²SCAN single point with band energies (7 atoms, 525 k-points, bands at 369 k-points, spin-polarised): 31 s on 16 vCPUs (AMD EPYC).", "Together these used 97 vCPU-minutes."]}}